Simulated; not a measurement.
{"formula": "CsBa2Co2F11", "space_group": "I-4m2", "property": "effective masses", "method": {"name": "r²SCAN+U without spin–orbit coupling or phonons, as the bare bands' conductivity masses, averaged over each edge's carriers at 300 K", "program": "The DFT code and BoltzTraP2 26.3.1"}, "notes": ["A carrier's mass is the harmonic mean over directions.", "The distance to the next band is the least at one k-point, among the states within 0.1 eV of the edge.", "The moments are held in their order, which a real crystal may have lost at 300 K. Another order, even of nearly the same energy, can halve or double a heavy mass.", "Values are capped at 50 mₑ. A heavier mass is only rough, and the interpolation's noise can make it far too light.", "These masses can depend strongly on the U, and with the same U two codes differed by a quarter in one of our tests. Real carriers in such a crystal may hop as small polarons, which are left out.", "Coordinates of k are in the reciprocal axes of the conventional cell.", "The remaining notes are on the crystal's structure and ground state.", "In our tests on five chlorides and bromides, the gap in r²SCAN with a U was up to 1.5 eV too narrow. We have tested no fluoride, whose gap may be several eV too narrow.", "r²SCAN+U can choose the wrong magnetic order, or give one to a crystal that really has none.", "With a U, an order of the d orbitals can distort a crystal far more than it really does."], "caution": "Some of these results are doubtful; see the notes after them.", "values": {"electron_mass_mₑ": "over 50", "electron_masses_by_direction_mₑ": {"in the ab plane": 42, "along c": "over 50"}, "electron_density_of_states_mass_mₑ": 19, "effective_density_of_conduction_states_at_300_K_per_cm3": 2.1e+21, "conduction_bottom_at": "Γ", "distance_to_the_next_conduction_band_of_its_spin_eV": 0.15, "hole_mass_mₑ": 19, "hole_masses_by_direction_mₑ": {"in the ab plane": 13, "along c": "over 50"}, "hole_density_of_states_mass_mₑ": 17, "effective_density_of_valence_states_at_300_K_per_cm3": 1.8e+21, "valence_top_at": "near k = (0.13, 0, 1)", "distance_to_the_next_valence_band_of_its_spin_eV": 0.0}, "structure": {"cell": {"a": 5.939, "c": 15.53}, "sites": [["Cs", "2a", 0, 0, 0], ["Ba", "2c", 0, 0.5, 0.25], ["Ba", "2d", 0, 0.5, 0.75], ["Co", "4e", 0, 0, 0.3762], ["F", "2b", 0, 0, 0.5], ["F", "4e", 0, 0, 0.2498], ["F", "16j", 0.2232, 0.2278, 0.3665]], "relaxed_in": "r²SCAN+U (U = 2.3 eV on Co)", "starting_structure": "a calculated one, made by putting other elements into a structure from the Materials Project or the Crystallography Open Database and relaxing it with the learned potential PET-OMat"}, "ground_state": {"method": "r²SCAN+U", "program": "dft", "energy_above_hull_meV_per_atom": 0, "magnetic_order": "antiferromagnetic"}, "notes_on_the_results": {"notes": ["Electrons, whose edge lies at Γ: 41.5 mₑ in the ab plane and 290 along c, with a harmonic mean of 58. Their density-of-states mass, with all bands and valleys, is 18.9 mₑ. At the edge's own wavevector, the next band of its spin lies 0.24 eV higher. Among the states within 0.1 eV of the edge, that vertical distance falls to about 0.15 eV.", "The valence band comes within 0.02 eV of its top at Γ too.", "Holes, whose edge lies at a point near k = (0.13, 0, 1): 12.8 mₑ in the ab plane and 210 along c, with a harmonic mean of 18.6. Their band comes within 0.02 eV of that edge at Γ, where the gap counts as direct. Their density-of-states mass, with all bands and valleys, is 17.0 mₑ. At the edge's own wavevector, the next band of its spin lies 0.06 eV lower. Among the states within 0.1 eV of the edge, that vertical distance falls to zero.", "The remaining notes are on the crystal's structure and ground state.", "The crystal's structure is within 0.1 Å of space group I4/mmm.", "The crystal's relaxation began in space group I4/mmm with 16 atoms in the primitive cell, and didn't keep that symmetry."], "on_the_method": {"known_error": "We have no test on magnets or on bands as narrow as its electrons' and holes', whose masses depend strongly on the functional and the U, and whose real carriers often hop as small polarons."}}, "run_times": {"this_property": ["r²SCAN+U single point with band energies, 4 runs (16 atoms, 147 k-points, spin-polarised): from 50 s (bands at 58 k-points) to 3.3 min (bands at 320 k-points) on 16 vCPUs (Intel Xeon), summing to 8.0 min.", "BoltzTraP2, band interpolation and Boltzmann transport (16 atoms, 10 bands, 226 irreducible k-points): 7 s on 4 vCPUs (AMD EPYC).", "Together these used 2.1 vCPU-hours."]}}